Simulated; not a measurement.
{"formula": "CsNa2AgCl4", "space_group": "Cmcm", "property": "Bader charges", "method": {"name": "r²SCAN+rVV10, with Bader's analysis of the density", "program": "our DFT code", "known_error": "In our tests on over 100 crystals, our DFT code's and VASP's mean charges of an element differed by 0.01 e in the median, and by about 0.3 e at most, in perchlorates, where our DFT code's match a calculation with all the electrons."}, "notes": ["Sites are numbered by element in the order of the structure's list, and are given only where an element's atoms differ by 0.05 e or more.", "A Bader charge is not an oxidation state: in a salt it's usually smaller, and in an alloy it also counts how the atoms share the space.", "Our own script averages the atoms' charges, and gives any maximum of the density on a bond between two like atoms of a non-metal or metalloid to those atoms.", "The remaining notes are on the crystal's structure and ground state.", "r²SCAN+rVV10 puts Cu's and Ag's filled d levels too high, so such a compound's gap is typically 1 to 2 eV too narrow, and can close."], "values": {"mean_charges_e": {"Cs": 0.85, "Na": 0.89, "Ag": 0.51, "Cl": -0.79}, "charges_of_unlike_sites_e": {"Cl1": -0.88, "Cl2": -0.71, "Cl3": -0.78}, "mean_basin_volumes_Å3": {"Cs": 36.1, "Na": 9.8, "Ag": 21.3, "Cl": 34.4}}, "structure": {"cell": {"a": 4.235, "b": 14.31, "c": 14.172}, "sites": [["Cs", "4c", 0, 0.1236, 0.25], ["Na", "8f", 0, 0.3756, 0.0486], ["Ag", "4c", 0, 0.8452, 0.25], ["Cl", "4a", 0, 0, 0], ["Cl", "4c", 0, 0.4428, 0.25], ["Cl", "8f", 0, 0.2533, 0.6024]], "relaxed_in": "r²SCAN+rVV10", "starting_structure": "a calculated one from the Alexandria database"}, "ground_state": {"method": "r²SCAN+rVV10", "program": "our DFT code", "energy_above_hull_meV_per_atom": 51, "magnetic_order": "none"}, "run_times": {"this_property": ["Our DFT code, r²SCAN+rVV10 single point with Bader charges (16 atoms, 96 k-points): 7 s on 16 vCPUs (AMD EPYC)."]}}